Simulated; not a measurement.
{"title": "COF₂ breaking the Si–N back bond (to *NH) of (*N)₂(*NH)SiF, on β-Si₃N₄(0001) with 6.0 NH₂ and 6.0 NH per nm²", "sort": "cleavage of a back bond", "process": "chemical etching, by neutral molecules or atoms in a vacuum, with no ions, light or solvent", "equation": "(*N)₂(*NH)SiF + COF₂(g) → (*N)₂SiF₂ + *NH(COF)", "notation": "A star marks an atom that is bound to the rest of the solid, a dot a dangling bond, and (g) one molecule or atom in the gas.", "surface": "β-Si₃N₄(0001) with 6.0 NH₂ and 6.0 NH per nm². On the reacting Si atom, F took the place of NH₂.", "molecules": ["COF₂, carbonyl fluoride"], "series": [{"series": "A molecule breaks one of a surface atom's bonds (the proton's relay: none; the surface: β-Si₃N₄(0001) with 6.0 NH₂ and 6.0 NH per nm²; the site: 1; the bond: to *NH (a back bond); the atom's end groups: F; the atom's bonds to the solid: 3)", "what_changes": "the etchant", "here": "COF₂"}, {"series": "A molecule breaks one of a surface atom's bonds (the etchant: COF₂; the proton's relay: none; the atom's end groups: F; the atom's bonds to the solid: 3; the kind of bond: one to the solid)", "what_changes": "the surface and its site", "here": "β-Si₃N₄(0001) with 6.0 NH₂ and 6.0 NH per nm²; site 1; (*N)₂(*NH)SiF; bond to *NH (a back bond)"}, {"series": "A molecule breaks one of a surface atom's bonds (the etchant: COF₂; the proton's relay: none; the surface: β-Si₃N₄(0001) with 6.0 NH₂ and 6.0 NH per nm²; the site: 1; the atom's end groups at first: F; the kind of bond: one to the solid; the earlier steps' gas: HF)", "what_changes": "the number of earlier steps on that atom", "here": "0, (*N)₂(*NH)SiF, bond to *NH (a back bond)"}], "method": {"slab": "The slab was cut from the bulk crystal, with five atomic planes. Its lowest layers are held at the bulk's places, and their cut bonds are capped with H. Its top was annealed with the learned potential PET-MAD-S 1.6, and r²SCAN+rVV10 then chose among several forms. For this record DFT relaxed all but the 60 held atoms of the slab's 157 (Si₄₅N₆₈H₄₃F), in a periodic cell of 13.16 by 13.16 Å at 120° (1.50 nm²) that is 25 Å high.", "dft": "Plane-wave PAW DFT, with a cutoff of 570 eV (around which the plane waves fade out), the Γ point alone, Gaussian smearing of 0.01 eV and a dipole correction. Each gas is one molecule in a box, at the same cutoff. Structures were converged on r²SCAN+rVV10's own forces, to 0.03 eV/Å unless a doubt says otherwise, by our optimiser, in which a learned potential only chooses the next point. Each energy is then a single point with a search for lower electronic states, magnetic ones included. The values in HSE06-D3(BJ), rev-vdW-DF2, RPBE and ωB97M-V are such single points on r²SCAN+rVV10's structures, and not those methods' own minima or saddles. RPBE has no dispersion term, so can put a state that dispersion binds, as it does a large adsorbed molecule, far too high.", "search": "Paths were searched with the potential PET-MAD (PET-MAD-S 1.6, learned from r²SCAN without spin), with D3(BJ) added. From 1 choice of reacting atoms it relaxed 198 poses with the bonds half made, tried to climb from 8 of them to saddles, and drove the bonds from 16 other starts, and found 19 paths, repeats included. 3 of the lowest paths were then tried in DFT. The record gives one that runs downhill from the gas if there is one, and otherwise the lowest, preferring those without side reactions. Each saddle has a negative curvature in DFT, and was followed down on both sides. A lower path, or another reaction altogether, may exist. Any barrier between the gas and the path's start wasn't searched for in DFT. Beside those counts, a second search from 22 new starts, with another learned potential, offered DFT one further path. The path that is given came from it. The lowest product was also sought by a second search, from new starts.", "zero_point_terms": "They are harmonic, from the vibrations of 12 atoms at and around the reacting bonds, with all the others held.", "warnings": "The optimiser's points go through the program's interface for dynamics, which can warn of a trajectory's energy whenever the search jumps to an unrelated structure. A real change of electronic state at a given structure shows against its single point, and is then listed as a doubt."}, "known_errors": ["Where 17 saddles from the same search were set against experiments, mostly for small molecules on silicon and metals, r²SCAN+rVV10's energy from the gas was off by 0.38 eV on average (70% of their mean size), and too low in 16. Against seven measured activation energies of eliminations from silanes, halodisilanes and germanes in the gas, r²SCAN+rVV10 with zero-point terms was off by 0.18 eV on average (8%), and missed our mark on the changes between like reactions (0.28 eV off, or about 100% of their mean size). On those molecules ωB97M-V (7%) and CCSD(T) (5%) met our marks. The highest step of one atom's removal didn't predict the measured activation energies of eight whole etches of Si and SiO₂, and missed our mark. Three of those, all by halogens or their atoms, had a stage for which no path to a stable product was found, and the other five were off by 0.8 eV on average (about 80%).", "In a random 44 steps with a whole barrier, a harder search from another seed moved that by a mean 0.04 eV (3%), and lowered no highest saddle by over 0.05 eV, but in two it found only a barrier 0.3 or 0.5 eV (5 or 48%) higher. Of eight with a partial or stray path, it lowered one by 1.05 eV (75% of those barriers' mean). Of 11 with no barrier, it gave a saddle in one. ", "Energies are electronic ones, extrapolated to no smearing, with no zero-point, thermal or entropy terms and no spin–orbit coupling. They hold for this slab and coverage, and the slab's size wasn't varied for this case."], "doubts": ["The crystal's own narrow channels run straight through the slab, to its held back."], "reacting_bonds": {"mechanism_searched": "The reacting Si atom gains F, and the N atom from which it parts gains COF.", "site_and_mechanism": "directly", "bonds_to_form": ["Si85–F160", "N99–C158"], "bonds_to_break": ["F160–C158", "Si85–N99"]}, "outcome": "Three saddles were found on the path.", "values": [{"quantity": "barrier", "definition": "The energy of saddle 2 less that of the path's start. It's the path's largest rise from a minimum to a later saddle.", "eV": {"r²SCAN+rVV10": 2.44, "HSE06-D3(BJ)": 2.71, "rev-vdW-DF2": 2.47, "RPBE": 3.31, "ωB97M-V": 2.59}, "agreement": "The slab's 4 methods with dispersion span 0.27 eV, or 11% of r²SCAN+rVV10's value.", "zero_point_term_to_add_eV": {"r²SCAN+rVV10": 0.0}}, {"quantity": "saddle's energy from the gas", "definition": "The energy of saddle 2 less that of the reactants apart. It's negative where the saddle lies below the gas's level.", "eV": {"r²SCAN+rVV10": 2.07, "HSE06-D3(BJ)": 2.4, "rev-vdW-DF2": 2.18, "RPBE": 3.35, "ωB97M-V": 2.23}, "agreement": "The slab's 4 methods with dispersion agree on the sign, and span 0.33 eV, or 16% of r²SCAN+rVV10's value. RPBE, without dispersion, has the same sign as r²SCAN+rVV10.", "zero_point_term_to_add_eV": {"r²SCAN+rVV10": 0.03}}, {"quantity": "reverse barrier", "definition": "The energy of saddle 2 less that of the path's end. It's the largest such rise on the way back from the path's end.", "eV": {"r²SCAN+rVV10": 0.53, "HSE06-D3(BJ)": 0.69, "rev-vdW-DF2": 0.49, "RPBE": 0.47, "ωB97M-V": 0.54}, "agreement": "The slab's 4 methods with dispersion span 0.20 eV, or 38% of r²SCAN+rVV10's value.", "zero_point_term_to_add_eV": {"r²SCAN+rVV10": -0.03}}, {"quantity": "largest rise", "definition": "Each method's own largest rise from one state to a later one, between the reactants and the products, among the states that it calculated. In r²SCAN+rVV10 it's from the path's start to saddle 2.", "eV": {"r²SCAN+rVV10": 2.44, "HSE06-D3(BJ)": 2.71, "rev-vdW-DF2": 2.47, "RPBE": 3.35, "ωB97M-V": 2.59}, "agreement": "The slab's 4 methods with dispersion span 0.27 eV, or 11% of r²SCAN+rVV10's value.", "zero_point_term_to_add_eV": {"r²SCAN+rVV10": 0.0}}, {"quantity": "adsorption energy", "definition": "The energy of the path's start less that of the reactants apart. It's negative where the gas binds, before it reacts. Only places near the reacting sites were searched.", "eV": {"r²SCAN+rVV10": -0.37, "HSE06-D3(BJ)": -0.31, "rev-vdW-DF2": -0.29, "RPBE": 0.04, "ωB97M-V": -0.36}, "agreement": "The slab's 4 methods with dispersion agree on the sign, and span 0.08 eV, or 22% of r²SCAN+rVV10's value. RPBE, without dispersion, has the opposite sign to r²SCAN+rVV10.", "zero_point_term_to_add_eV": {"r²SCAN+rVV10": 0.02}}, {"quantity": "reaction energy", "definition": "The energy of the path's end less that of the reactants apart. It's negative where the step releases energy. The product is the minimum in which this path ends, and may not be the lowest.", "eV": {"r²SCAN+rVV10": 1.54, "HSE06-D3(BJ)": 1.71, "rev-vdW-DF2": 1.68, "RPBE": 2.89, "ωB97M-V": 1.68}, "agreement": "The slab's 4 methods with dispersion agree on the sign, and span 0.17 eV, or 11% of r²SCAN+rVV10's value. RPBE, without dispersion, has the same sign as r²SCAN+rVV10.", "zero_point_term_to_add_eV": {"r²SCAN+rVV10": 0.06}}, {"quantity": "reaction energy to the lowest product found", "definition": "The same equation's energy, to the lowest product of a separate search over sites and conformers, which a learned potential proposed and DFT relaxed. No path to that product was calculated. This case's series take this value. Its route or site: directly. In it Si85 is bonded to F160, F157, N94, N79 and N100; N99 is bonded to H132, C158 and Si72; C158 is bonded to O159, N99 and F161; F160 is bonded to Si85. The lowest product also has Si85–N100 formed, which its energy includes.", "eV": {"r²SCAN+rVV10": 0.6, "HSE06-D3(BJ)": 0.8, "rev-vdW-DF2": 0.77, "RPBE": 1.88, "ωB97M-V": 0.74}, "agreement": "The slab's 4 methods with dispersion agree on the sign, and span 0.20 eV, or 33% of r²SCAN+rVV10's value. RPBE, without dispersion, has the same sign as r²SCAN+rVV10."}], "rate_constants": {"about": "log₁₀ of rates in s⁻¹ over one saddle at one site, by harmonic transition-state theory. Each takes its method's energies, and r²SCAN+rVV10's quantum vibrations of the atoms that the zero-point terms cover, with those under 50 cm⁻¹ raised to that. The spread is that of the methods with dispersion. It isn't the whole error, since tunnelling, other paths, anharmonic motion and the other atoms' entropy are left out. None is given where a barrier is too low for the theory, or from a molecule that the method binds by under 3kT. They haven't been checked against measurements, and aren't rates of growth or etching.", "tables": [{"of": "From the gas over saddle 2. It's for a free site and an ideal gas at 1 Torr, and holds while adsorbed molecules mostly desorb again. None is given where they would mostly fill the site.", "rates": [{"celsius": 25, "log10_per_second": {"r²SCAN+rVV10": -35.9, "HSE06-D3(BJ)": -41.4, "rev-vdW-DF2": -37.7, "RPBE": -57.6, "ωB97M-V": -38.6}, "spread_in_decades": 5.5}, {"celsius": 250, "log10_per_second": {"r²SCAN+rVV10": -20.6, "HSE06-D3(BJ)": -23.7, "rev-vdW-DF2": -21.6, "RPBE": -32.9, "ωB97M-V": -22.1}, "spread_in_decades": 3.1}, {"celsius": 600, "log10_per_second": {"r²SCAN+rVV10": -12.3, "HSE06-D3(BJ)": -14.2, "rev-vdW-DF2": -12.9, "RPBE": -19.7, "ωB97M-V": -13.2}, "spread_in_decades": 1.9}]}, {"of": "From the path's start over saddle 2. The molecule can desorb instead, so this doesn't rank gases by how readily they react.", "rates": [{"celsius": 25, "log10_per_second": {"r²SCAN+rVV10": -30.6, "HSE06-D3(BJ)": -35.2, "rev-vdW-DF2": -31.2, "RPBE": null, "ωB97M-V": -33.2}, "spread_in_decades": 4.6}, {"celsius": 250, "log10_per_second": {"r²SCAN+rVV10": -13.1, "HSE06-D3(BJ)": -15.7, "rev-vdW-DF2": -13.4, "RPBE": null, "ωB97M-V": -14.6}, "spread_in_decades": 2.6}, {"celsius": 600, "log10_per_second": {"r²SCAN+rVV10": -3.8, "HSE06-D3(BJ)": -5.4, "rev-vdW-DF2": -4.0, "RPBE": null, "ωB97M-V": -4.7}, "spread_in_decades": 1.6}]}, {"of": "Backwards from the path's end over saddle 2.", "rates": [{"celsius": 25, "log10_per_second": {"r²SCAN+rVV10": 4.1, "HSE06-D3(BJ)": 1.3, "rev-vdW-DF2": 4.7, "RPBE": 5.1, "ωB97M-V": 3.8}, "spread_in_decades": 3.4}, {"celsius": 250, "log10_per_second": {"r²SCAN+rVV10": 7.8, "HSE06-D3(BJ)": 6.2, "rev-vdW-DF2": 8.1, "RPBE": 8.3, "ωB97M-V": 7.6}, "spread_in_decades": 1.9}, {"celsius": 600, "log10_per_second": {"r²SCAN+rVV10": 9.7, "HSE06-D3(BJ)": 8.8, "rev-vdW-DF2": 9.9, "RPBE": 10.1, "ωB97M-V": 9.6}, "spread_in_decades": 1.1}]}]}, "states": {"about": "All of these are r²SCAN+rVV10's, unless a key names another method. An atom's number is its place in the cell, and a bonded neighbour is any atom within about 1.3 times the sum of the covalent radii, which at a saddle can be a mere contact. Energies count from the surface before the step, with any arriving gas far away. An imaginary wavenumber is from DFT's curvature along a direction that the optimiser's model gave, so its size is a lower limit. Stiff vibrations are the harmonic ones above 1300 cm⁻¹, of the atoms around the reacting bonds alone. A slab's gap and edges are those of the whole thin slab at its k-points, surface states and underside included, so they aren't the material's own. Where a molecule has no bound empty level, its LUMO is a state of its box. The dipole is the whole cell's, and is positive where its positive end is on top.", "in_order": [{"state": "the surface before the step", "is": "a minimum", "lengths_Å": {"Si85–N99": 1.7}, "stiff_vibrations_per_cm": [3404], "bonded_neighbours_Å": {"Si85": "F157 1.61, N99 1.70, N94 1.71, N79 1.72", "N99": "H132 1.02, Si85 1.70, Si72 1.72"}, "bader_charges_e": {"Si85": 3.26, "N99": -2.03}, "gap_eV": {"r²SCAN+rVV10": 3.89, "HSE06-D3(BJ)": 4.37}, "band_edges_from_the_vacuum_eV": {"r²SCAN+rVV10": {"highest_filled": -4.42, "lowest_empty": -0.54}, "HSE06-D3(BJ)": {"highest_filled": -5.02, "lowest_empty": -0.65}}, "dipole_e_Å": 0.61, "angles_deg": {"Si85–N99–Si72": 126}}, {"state": "the arriving gas", "is": "a molecule of COF₂", "lengths_Å": {"F160–C158": 1.32}, "stiff_vibrations_per_cm": [1957], "bonded_neighbours_Å": {"C158": "O159 1.17, F161 1.32, F160 1.32", "F160": "C158 1.32"}, "bader_charges_e": {"C158": 2.49, "F160": -0.65}, "homo_lumo_gap_eV": {"r²SCAN+rVV10": 7.52, "HSE06-D3(BJ)": 9.08}}, {"state": "the path's start", "is": "a minimum", "energy_eV": -0.37, "lengths_Å": {"Si85–F160": 3.88, "N99–C158": 4.11, "F160–C158": 1.32, "Si85–N99": 1.69}, "stiff_vibrations_per_cm": [1937, 3400], "bonded_neighbours_Å": {"Si85": "F157 1.62, N99 1.69, N94 1.71, N79 1.71", "N99": "H132 1.02, Si85 1.69, Si72 1.72", "C158": "O159 1.17, F161 1.31, F160 1.32", "F160": "C158 1.32"}, "bader_charges_e": {"Si85": 3.26, "N99": -2.03, "C158": 2.51, "F160": -0.66, "sum over the atoms from the gas": -0.02}, "gap_eV": {"r²SCAN+rVV10": 3.46, "HSE06-D3(BJ)": 4.34}, "dipole_e_Å": 0.61}, {"state": "saddle 1", "is": "a saddle", "energy_eV": 1.76, "lengths_Å": {"Si85–F160": 2.74, "N99–C158": 1.76, "F160–C158": 1.4, "Si85–N99": 1.8}, "angles_deg": {"C158–F160–Si85": 81, "N99–Si85–F160": 61, "F160–C158–N99": 100, "Si85–N99–C158": 107}, "imaginary_wavenumber_per_cm": 141, "stiff_vibrations_per_cm": [1718, 3167], "bonded_neighbours_Å": {"Si85": "F157 1.59, N94 1.69, N79 1.70, N99 1.80", "N99": "H132 1.03, C158 1.76, Si85 1.80, Si72 1.85", "C158": "O159 1.20, F161 1.40, F160 1.40, N99 1.76", "F160": "C158 1.40"}, "bader_charges_e": {"Si85": 3.25, "N99": -1.73, "C158": 2.22, "F160": -0.66, "sum over the atoms from the gas": -0.41}, "gap_eV": {"r²SCAN+rVV10": 4.27, "HSE06-D3(BJ)": 4.82}, "dipole_e_Å": 0.12}, {"state": "intermediate 1", "is": "a minimum", "energy_eV": 1.69, "lengths_Å": {"Si85–F160": 2.81, "N99–C158": 1.54, "F160–C158": 1.43, "Si85–N99": 1.82}}, {"state": "saddle 2", "is": "a saddle", "energy_eV": 2.07, "lengths_Å": {"Si85–F160": 2.05, "N99–C158": 1.47, "F160–C158": 1.74, "Si85–N99": 1.89}, "angles_deg": {"C158–F160–Si85": 87, "N99–Si85–F160": 71, "F160–C158–N99": 90, "Si85–N99–C158": 101}, "imaginary_wavenumber_per_cm": 224, "stiff_vibrations_per_cm": [1381, 1797, 2966], "bonded_neighbours_Å": {"Si85": "F157 1.61, F160 2.05, N94 1.69, N79 1.75, N99 1.89", "N99": "H132 1.05, C158 1.47, Si72 1.86, Si85 1.89", "C158": "O159 1.19, F161 1.39, F160 1.74, N99 1.47", "F160": "C158 1.74, Si85 2.05"}, "bader_charges_e": {"Si85": 3.26, "N99": -1.65, "C158": 2.1, "F160": -0.71, "sum over the atoms from the gas": -0.56}, "gap_eV": {"r²SCAN+rVV10": 4.23, "HSE06-D3(BJ)": 4.78}, "dipole_e_Å": 0.15}, {"state": "intermediate 2", "is": "a minimum", "energy_eV": 1.87, "lengths_Å": {"Si85–F160": 1.71, "N99–C158": 1.4, "F160–C158": 2.13, "Si85–N99": 2.06}}, {"state": "saddle 3", "is": "a saddle", "energy_eV": 1.9, "lengths_Å": {"Si85–F160": 1.65, "N99–C158": 1.37, "F160–C158": 2.14, "Si85–N99": 2.41}, "angles_deg": {"C158–F160–Si85": 97, "N99–Si85–F160": 73, "F160–C158–N99": 88, "Si85–N99–C158": 94}, "imaginary_wavenumber_per_cm": 83, "stiff_vibrations_per_cm": [1469, 1843, 3093], "bonded_neighbours_Å": {"Si85": "F157 1.63, F160 1.65, N94 1.70, N79 1.76", "N99": "H132 1.04, C158 1.37, Si72 1.79", "C158": "O159 1.19, F161 1.37, N99 1.37", "F160": "Si85 1.65"}, "bader_charges_e": {"Si85": 3.25, "N99": -1.57, "C158": 2.13, "F160": -0.86, "sum over the atoms from the gas": -0.65}, "gap_eV": {"r²SCAN+rVV10": 4.03, "HSE06-D3(BJ)": 4.63}, "dipole_e_Å": 0.27}, {"state": "the path's end", "is": "a minimum", "energy_eV": 1.54, "lengths_Å": {"Si85–F160": 1.64, "N99–C158": 1.34, "F160–C158": 2.26, "Si85–N99": 3.16}, "stiff_vibrations_per_cm": [1320, 1485, 1818, 3323], "bonded_neighbours_Å": {"Si85": "F160 1.64, F157 1.71, N94 1.77, N79 1.79, N100 1.91", "N99": "H132 1.02, C158 1.34, Si72 1.76", "C158": "O159 1.20, N99 1.34, F161 1.37", "F160": "Si85 1.64"}, "bader_charges_e": {"Si85": 3.27, "N99": -1.59, "C158": 2.19, "F160": -0.87, "sum over the atoms from the gas": -0.62}, "gap_eV": {"r²SCAN+rVV10": 4.09, "HSE06-D3(BJ)": 4.63}, "dipole_e_Å": 0.23, "other_bonds_since_the_reactants": "Si85–N100 formed"}]}, "structures": {"about": "Positions in Å of the reacting groups and the atoms that hold them, with the vacuum along +z. The minima and saddles are r²SCAN+rVV10's. The slab is periodic in its plane, so two bonded atoms may be printed a cell apart.", "the path's start": "Si72 -1.16 2.40 11.56; N79 1.97 1.39 11.53; Si85 1.54 2.24 12.95; N94 2.19 3.80 13.18; N99 -0.15 2.39 12.95; N100 4.56 2.46 12.93; H132 -0.48 3.08 13.63; F157 2.04 1.39 14.24; C158 1.67 2.06 16.62; O159 0.67 2.66 16.49; F160 2.88 2.57 16.58; F161 1.78 0.78 16.90", "saddle 1": "Si72 -1.19 2.36 11.62; N79 1.96 1.40 11.53; Si85 1.68 2.27 12.96; N94 2.22 3.86 13.15; N99 -0.10 2.51 13.10; N100 4.57 2.48 12.92; H132 -0.23 3.51 13.29; F157 2.26 1.38 14.15; C158 -0.54 2.22 14.79; O159 -1.61 2.68 15.07; F160 0.59 2.77 15.43; F161 -0.23 0.86 14.87", "saddle 2": "Si72 -1.22 2.36 11.56; N79 1.94 1.41 11.59; Si85 1.74 2.23 13.12; N94 2.27 3.84 13.10; N99 -0.13 2.50 13.06; N100 4.68 2.53 12.92; H132 -0.22 3.53 13.26; F157 2.61 1.23 14.03; C158 -0.52 2.08 14.42; O159 -1.37 2.59 15.07; F160 1.04 2.56 15.02; F161 -0.21 0.73 14.49", "saddle 3": "Si72 -1.24 2.38 11.56; N79 1.94 1.39 11.66; Si85 2.04 2.13 13.25; N94 2.35 3.80 13.11; N99 -0.33 2.55 13.09; N100 4.85 2.63 12.87; H132 -0.39 3.55 13.37; F157 3.16 1.12 13.87; C158 -0.62 1.94 14.27; O159 -1.02 2.42 15.29; F160 1.45 2.13 14.79; F161 -0.36 0.60 14.17", "the path's end": "Si72 -1.23 2.38 11.59; N79 2.06 1.39 11.68; Si85 2.62 2.09 13.23; N94 2.37 3.83 13.04; N99 -0.50 2.59 13.18; N100 4.46 2.51 12.87; H132 -0.62 3.55 13.50; F157 3.36 0.73 13.94; C158 -0.38 1.86 14.29; O159 -0.52 2.19 15.44; F160 1.83 2.13 14.66; F161 -0.13 0.54 14.00"}, "run_times": ["r²SCAN+rVV10 relaxation, with the learned potential PET-MAD choosing the steps, 7 runs (157 to 161 atoms): 33 to 150 s each on 16 vCPUs (AMD EPYC, Intel Xeon, Intel Xeon 6975P-C).", "r²SCAN+rVV10 single point, with a search for lower electronic states, 14 runs (157 to 161 atoms): 53 to 192 s each on 16 vCPUs (AMD EPYC, Intel Xeon).", "search for the lowest product with the learned potential PET-MAD and D3(BJ) (161 atoms): 793 s on 16 vCPUs (AMD EPYC).", "search for the step's paths with the learned potential PET-MAD and D3(BJ) (161 atoms): 7,508 s on 16 vCPUs (AMD EPYC).", "starts for a second search with the learned potential PET-MAD and D3(BJ) (161 atoms): 384 s on 8 vCPUs (Intel Xeon).", "searches for saddles and their ends with a learned potential, and not DFT (161 atoms): 197 s on one shared H100.", "single points on a second search's paths with the learned potential PET-MAD and D3(BJ) (161 atoms): 86 s on 4 vCPUs (Intel Xeon).", "r²SCAN+rVV10 relaxation of a molecule in the DFT code, with the learned potential PET-MAD choosing the steps (4 atoms): 18 s on 8 vCPUs (AMD EPYC).", "r²SCAN+rVV10 single point of a molecule in the DFT code, with a search for lower electronic states (4 atoms): 19 s on 8 vCPUs (AMD EPYC).", "r²SCAN+rVV10 search for saddles and their ends in the DFT code, with the learned potential PET-MAD choosing the steps (161 atoms): 1,699 s on 16 vCPUs (Intel Xeon 6975P-C).", "first guesses at the step's saddles with the learned potential PET-MAD and D3(BJ) (161 atoms): 617 s on 16 vCPUs (AMD EPYC).", "relaxations with a learned potential, and not DFT (161 atoms): 72 s on one shared H100.", "checks of the proposed structures with the learned potential PET-MAD and D3(BJ) (161 atoms): 24 s on 8 vCPUs (Intel Xeon).", "rev-vdW-DF2 single point, with a search for lower electronic states, 2 runs (157 to 161 atoms): 33 to 77 s each on 16 vCPUs (AMD EPYC, Intel Xeon 6975P-C).", "RPBE single point, with a search for lower electronic states, 2 runs (157 to 161 atoms): 29 to 58 s each on 16 vCPUs (AMD EPYC, Intel Xeon).", "HSE06-D3(BJ) single point, with a search for lower electronic states (161 atoms): 493 s on 16 vCPUs (Intel Xeon).", "ωB97M-V single point, with a search for lower electronic states (161 atoms): 1,589 s on 16 vCPUs (Intel Xeon).", "rev-vdW-DF2 single point of a molecule in the DFT code, with a search for lower electronic states (4 atoms): 10 s on 8 vCPUs (AMD EPYC).", "RPBE single point of a molecule in the DFT code, with a search for lower electronic states (4 atoms): 6 s on 8 vCPUs (AMD EPYC).", "HSE06-D3(BJ) single point of a molecule in the DFT code, with a search for lower electronic states (4 atoms): 17 s on 8 vCPUs (AMD EPYC).", "ωB97M-V single point of a molecule in the DFT code, with a search for lower electronic states (4 atoms): 43 s on 8 vCPUs (AMD EPYC).", "HSE06-D3(BJ) single point, with a search for lower electronic states (157 atoms): 17 s on one H200.", "ωB97M-V single point, with a search for lower electronic states (157 atoms): 29 s on one H200.", "rev-vdW-DF2 single points on 5 structures in the DFT code, with a search for lower electronic states (161 atoms): 671 s on 16 vCPUs (Intel Xeon).", "RPBE single points on 5 structures in the DFT code, with a search for lower electronic states (161 atoms): 166 s on 16 vCPUs (AMD EPYC).", "HSE06-D3(BJ) single points on 5 structures in the DFT code, with a search for lower electronic states (161 atoms): 4,105 s on 16 vCPUs (Intel Xeon).", "ωB97M-V single points on 5 structures in the DFT code, with a search for lower electronic states (161 atoms): 5,991 s on 16 vCPUs (Intel Xeon).", "r²SCAN+rVV10 force constants by finite differences in the DFT code, 6 runs (157 to 161 atoms): 846 to 1,404 s each on 16 vCPUs (AMD EPYC 9755, Intel Xeon 6975P-C).", "r²SCAN+rVV10 force constants by finite differences in the DFT code (4 atoms): 56 s on 8 vCPUs (AMD EPYC)."]}